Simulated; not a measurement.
{"material": "ZrO2 with N on 1.56% of the anion sites and F on 1.56% of the anion sites, stress-free", "series": ["Fluorite oxides with 1 N on anion sites and 1 F on anion sites, in a cell of 32 formula units, stress-free: the host changes", "ZrO2 with 1 N on anion sites and 1 X on anion sites, in a cell of 32 formula units, stress-free: the element X changes", "ZrO2 with n N on anion sites and n F on anion sites, in a cell of 32 formula units, stress-free: the number n changes"], "method": "Plane-wave PAW DFT in our DFT code, with static nuclei, in a neutral periodic cell of 32 formula units, Zr32O62NF. Structures were searched with the learned potential PET-MAD, which also proposed the steps, and relaxed on r²SCAN+rVV10's forces at the k-point (¼, ¼, ¼). Values in r²SCAN, PBEsol and LDA are each relaxed again in that functional, on its own lattice, and HSE06's are single points on the r²SCAN+rVV10 structures. Energies, gaps and charges are taken on four k-points that include Γ, after a search for lower electronic states, which also tries spin in the main method, and in the others if the gap is narrow. A gap is between the last filled and the first empty level there, a defect's included. The smooth cutoff is centred at 570 eV, or 510 eV in HSE06. The cell's edges are free and its angles held, but for the monoclinic phase's own. The polar phase's long axis is a, its polar and spacer layers alternate along b, and its polar axis is c. Space groups are those of the pure oxides. Each phase was tested for a plateau by relaxing its atoms further, towards 0.001 eV/Å, and then its cell if they moved, and any fall of over 0.5 meV per formula unit was kept. Coordinations are Hoppe's effective ones, with their weighted bond lengths. PET-MAD tried each compensating vacancy or guest anion on each site in turn, separately in each stress-free phase. The search for the tetragonal phase leans against forms in which Hf and Zr lose their eighth bond, and of two searches for a sevenfold phase, one that keeps it whole is preferred to one that half collapses. Two cells' levels are lined up by the mean electrostatic potential at their O atoms. There is no vibrational, surface or interface energy.", "known_errors": ["The checks against measurements give mean differences, for r²SCAN+rVV10 unless another method is named. Our marks were set beforehand. A value's is in brackets, and changes between compositions or stresses have to be within 50% of their size, with 80% going the right way.", "The polar phase's lattice constants, against measured ones of HfO2 with Ce, Y or Zr and of ZrO2: 0.6% off on 16 values (mark 1%). This met our marks.", "The HSE06 gap, against a film of Hf0.5Zr0.5O2: 6% too high on 1 value (mark 10%). This met our marks.", "The tetragonal phase's energy over the monoclinic's at 0 K, against the heats of that change in hot HfO2 and ZrO2: 28% too high on 2 values (mark 30%); the change is 98% off. This missed our marks.", "Whether the dopants with which one lab found a high remanent polarisation (Y, La, Sr, Ba, Nd, Sm and Er) favour polar over monoclinic HfO2, at 6.25%, more than those with a low one (Al, Ga, In, Mg, Co and Ni): 42 of 42 pairs go the right way. This met our marks. The order within either group wasn't tested.", "Which way HfO2's phases move with more Y, Sr, Ba, Mg or Ce, against experiment: 5 of 6 go the right way. This met our marks. The wrong one is Mg's.", "Other dopants weren't checked, nor the effects of vacancies or strain.", "VASP's r²SCAN+rVV10 differs by 6% on 23 energies (of 36 meV per formula unit on average).", "In undoped crystals, on 33 energies (of 47 meV per formula unit on average), the differences from the RPA are 6% for r²SCAN+rVV10, 33% for r²SCAN, 13% for PBEsol, 35% for LDA and 50% for HSE06.", "A doped cell's stress-free phases are searched twice, the second time harder. So a lower form may remain.", "Another quasi-random arrangement of the dopants changed 84 energies between phases by 24% on average, and 28 meV per formula unit at most."], "energy_over_the_polar_phase_meV_per_formula_unit": {"monoclinic (P2₁/c)": {"r²SCAN+rVV10": -36.1, "r²SCAN": -52.4, "PBEsol": -54.6, "LDA": -41.5, "HSE06": -65.5, "methods_agree_on_the_sign": "yes"}, "antipolar orthorhombic (Pbca)": {"r²SCAN+rVV10": -12.2, "r²SCAN": -8.5, "PBEsol": -9.7, "LDA": -11.5, "HSE06": -6.1, "methods_agree_on_the_sign": "yes"}, "tetragonal (P4₂/nmc)": {"r²SCAN+rVV10": 31.2, "r²SCAN": 34.9, "PBEsol": 30.6, "LDA": 14.6, "HSE06": 36.6, "methods_agree_on_the_sign": "yes"}}, "lowest_of_these": {"r²SCAN+rVV10": "monoclinic", "r²SCAN": "monoclinic", "PBEsol": "monoclinic", "LDA": "monoclinic", "HSE06": "monoclinic"}, "changes": {"from": "ZrO2, stress-free", "the monoclinic (P2₁/c) phase's energy over the polar phase's, in meV per formula unit": {"r²SCAN+rVV10": -1.9, "r²SCAN": -2.0, "PBEsol": -1.9, "LDA": -2.0, "HSE06": -2.8, "methods_agree_on_the_sign": "too close to tell"}, "the antipolar orthorhombic (Pbca) phase's energy over the polar phase's, in meV per formula unit": {"r²SCAN+rVV10": 1.6, "r²SCAN": 1.5, "PBEsol": 1.5, "LDA": 1.7, "HSE06": 1.3, "methods_agree_on_the_sign": "too close to tell"}, "the tetragonal (P4₂/nmc) phase's energy over the polar phase's, in meV per formula unit": {"r²SCAN+rVV10": 4.4, "r²SCAN": 4.5, "PBEsol": 4.6, "LDA": 4.5, "HSE06": 4.9, "methods_agree_on_the_sign": "yes"}, "the polar phase's gap, in eV": {"r²SCAN+rVV10": -0.25, "r²SCAN": -0.23, "PBEsol": -0.19, "LDA": -0.23, "HSE06": -0.35, "methods_agree_on_the_sign": "yes"}, "the polar phase's last filled and first empty levels, in eV": {"HSE06": [0.34, -0.01]}}, "phases": {"polar orthorhombic (Pca2₁)": {"search": "PET-MAD relaxed 171 starts, of which 171 kept this phase, and r²SCAN+rVV10 refined 8.", "r²SCAN+rVV10": {"a_b_c_A": [5.271, 5.065, 5.091], "volume_per_cation_site_A3": 33.98, "by_element": {"Zr": {"coordination": 6.7, "bond_A": 2.148, "bader_charge_e": 2.69}, "O": {"coordination": 3.4, "bond_A": 2.146, "bader_charge_e": -1.35}, "N": {"coordination": 3.9, "bond_A": 2.12, "bader_charge_e": -1.67}, "F": {"coordination": 3.0, "bond_A": 2.256, "bader_charge_e": -0.82}}, "mean_anion_shifts_from_fluorite_A": {"tetragonal_along_a": 0.355, "polar_along_c": 0.285, "antipolar_along_c": 0.28}, "rms_shift_from_the_pure_phase_A": 0.04}, "r²SCAN": {"a_b_c_A": [5.287, 5.076, 5.105]}, "PBEsol": {"a_b_c_A": [5.257, 5.055, 5.079]}, "LDA": {"a_b_c_A": [5.214, 5.02, 5.039]}, "gap_eV": {"r²SCAN+rVV10": 4.15, "r²SCAN": 4.17, "PBEsol": 3.68, "LDA": 3.67, "HSE06": 5.17}, "lowest_sites_found": [{"what": "N", "bonded_sites": ["Zr", "Zr", "Zr", "Zr"]}, {"what": "F", "bonded_sites": ["Zr", "Zr", "Zr"]}]}, "monoclinic (P2₁/c)": {"search": "PET-MAD relaxed 171 starts, of which 171 kept this phase, and r²SCAN+rVV10 refined 7.", "r²SCAN+rVV10": {"a_b_c_A": [5.306, 5.141, 5.226], "angles_deg": [90.0, 90.0, 99.3], "volume_per_cation_site_A3": 35.16, "by_element": {"Zr": {"coordination": 6.7, "bond_A": 2.143, "bader_charge_e": 2.68}, "O": {"coordination": 3.4, "bond_A": 2.143, "bader_charge_e": -1.34}, "N": {"coordination": 3.9, "bond_A": 2.127, "bader_charge_e": -1.69}, "F": {"coordination": 2.9, "bond_A": 2.223, "bader_charge_e": -0.81}}}, "r²SCAN": {"a_b_c_A": [5.34, 5.164, 5.22], "angles_deg": [90.0, 90.0, 99.5]}, "PBEsol": {"a_b_c_A": [5.304, 5.138, 5.208], "angles_deg": [90.0, 90.0, 99.7]}, "LDA": {"a_b_c_A": [5.252, 5.096, 5.178], "angles_deg": [90.0, 90.0, 99.6]}, "gap_eV": {"r²SCAN+rVV10": 3.91, "r²SCAN": 3.97, "PBEsol": 3.45, "LDA": 3.4, "HSE06": 4.9}, "last_filled_and_first_empty_levels'_shifts_from_the_polar_phase_eV": {"HSE06": [0.0, -0.27]}, "lowest_sites_found": [{"what": "N", "bonded_sites": ["Zr", "Zr", "Zr", "Zr"]}, {"what": "F", "bonded_sites": ["Zr", "Zr", "Zr"]}]}, "antipolar orthorhombic (Pbca)": {"search": "PET-MAD relaxed 171 starts, of which 171 kept this phase, and r²SCAN+rVV10 refined 8.", "r²SCAN+rVV10": {"a_b_c_A": [5.26, 5.038, 5.093], "volume_per_cation_site_A3": 33.74, "by_element": {"Zr": {"coordination": 6.8, "bond_A": 2.151, "bader_charge_e": 2.69}, "O": {"coordination": 3.4, "bond_A": 2.148, "bader_charge_e": -1.35}, "N": {"coordination": 4.0, "bond_A": 2.118, "bader_charge_e": -1.66}, "F": {"coordination": 3.0, "bond_A": 2.259, "bader_charge_e": -0.82}}}, "r²SCAN": {"a_b_c_A": [5.27, 5.051, 5.107]}, "PBEsol": {"a_b_c_A": [5.248, 5.028, 5.08]}, "LDA": {"a_b_c_A": [5.21, 4.992, 5.04]}, "gap_eV": {"r²SCAN+rVV10": 3.91, "r²SCAN": 3.92, "PBEsol": 3.43, "LDA": 3.41, "HSE06": 4.92}, "last_filled_and_first_empty_levels'_shifts_from_the_polar_phase_eV": {"HSE06": [0.09, -0.16]}, "lowest_sites_found": [{"what": "N", "bonded_sites": ["Zr", "Zr", "Zr", "Zr"]}, {"what": "F", "bonded_sites": ["Zr", "Zr", "Zr"]}]}, "tetragonal (P4₂/nmc)": {"search": "PET-MAD relaxed 171 starts, of which 171 kept this phase, and r²SCAN+rVV10 refined 13.", "r²SCAN+rVV10": {"a_b_c_A": [5.203, 5.087, 5.087], "volume_per_cation_site_A3": 33.65, "by_element": {"Zr": {"coordination": 6.7, "bond_A": 2.156, "bader_charge_e": 2.69}, "O": {"coordination": 3.3, "bond_A": 2.156, "bader_charge_e": -1.35}, "N": {"coordination": 3.8, "bond_A": 2.114, "bader_charge_e": -1.69}, "F": {"coordination": 3.3, "bond_A": 2.286, "bader_charge_e": -0.82}}, "rms_shift_from_the_pure_phase_A": 0.05, "share_of_Hf_and_Zr_with_eight_bonds_of_those_that_vacancies_allow": 1}, "r²SCAN": {"a_b_c_A": [5.229, 5.098, 5.098]}, "PBEsol": {"a_b_c_A": [5.181, 5.074, 5.074]}, "LDA": {"a_b_c_A": [5.113, 5.036, 5.036]}, "gap_eV": {"r²SCAN+rVV10": 4.16, "r²SCAN": 4.17, "PBEsol": 3.64, "LDA": 3.57, "HSE06": 5.16}, "last_filled_and_first_empty_levels'_shifts_from_the_polar_phase_eV": {"HSE06": [0.01, -0.01]}, "lowest_sites_found": [{"what": "N", "bonded_sites": ["Zr", "Zr", "Zr", "Zr"]}, {"what": "F", "bonded_sites": ["Zr", "Zr", "Zr", "Zr"]}]}, "non-polar orthorhombic (Pbcn)": {"search": "PET-MAD relaxed 171 starts, of which 169 kept this phase, and r²SCAN+rVV10 refined 17.", "not_found": "In r²SCAN+rVV10 it relaxed to a structure nearer to the polar phase. It ended 0.04 Å rms from the pure polar phase, with 0 atoms over 0.7 Å from its sites, and 1% of the way to another variant of it. That end lies at +0.0 meV per formula unit from the polar phase."}}, "r²SCAN+rVV10_structure_of_the_polar_phase": {"cell_A": [[10.543, 0.0, 0.0], [0.0, 10.13, 0.0], [0.0, 0.0, 10.182]], "fractional_positions": {"Zr": "0.0152 0.0073 0.0013; 0.0153 0.0090 0.4991; 0.9854 0.2442 0.2507; 0.9846 0.2421 0.7492; 0.0155 0.5084 0.9995; 0.0170 0.5120 0.4991; 0.9856 0.7404 0.2512; 0.9847 0.7409 0.7502; 0.2346 0.0083 0.2510; 0.2339 0.0061 0.7474; 0.2629 0.2357 0.9919; 0.2653 0.2411 0.5002; 0.2252 0.5245 0.2570; 0.2347 0.5075 0.7500; 0.2659 0.7417 0.9981; 0.2628 0.7398 0.4986; 0.5158 0.0078 0.0014; 0.5148 0.0061 0.5009; 0.4929 0.2374 0.2543; 0.4856 0.2408 0.7497; 0.5144 0.5083 0.9993; 0.5150 0.5085 0.4992; 0.4843 0.7412 0.2495; 0.4843 0.7406 0.7493; 0.7374 0.0066 0.2509; 0.7347 0.0084 0.7505; 0.7664 0.2416 0.0000; 0.7670 0.2426 0.5006; 0.7342 0.5093 0.2499; 0.7344 0.5089 0.7499; 0.7654 0.7410 0.9998; 0.7651 0.7420 0.5004", "O": "0.1376 0.1454 0.1251; 0.1157 0.1447 0.3746; 0.1339 0.1439 0.6254; 0.1163 0.1433 0.8749; 0.0708 0.4093 0.1775; 0.1827 0.4056 0.4277; 0.0679 0.4089 0.6809; 0.1844 0.4080 0.9310; 0.1302 0.6483 0.1211; 0.1343 0.6437 0.6291; 0.1163 0.6423 0.8753; 0.0658 0.9125 0.1825; 0.1854 0.9145 0.4337; 0.0657 0.9094 0.6802; 0.1834 0.9100 0.9303; 0.3858 0.1141 0.1251; 0.3669 0.1073 0.3744; 0.3845 0.1051 0.6253; 0.3657 0.1036 0.8739; 0.4331 0.3399 0.4281; 0.3173 0.3387 0.6811; 0.4315 0.3389 0.9330; 0.3808 0.6049 0.1258; 0.3694 0.6053 0.3761; 0.3834 0.6049 0.6253; 0.3666 0.6055 0.8754; 0.3166 0.8414 0.1789; 0.4325 0.8404 0.4291; 0.3164 0.8389 0.6830; 0.4346 0.8396 0.9312; 0.6375 0.1426 0.1272; 0.6171 0.1426 0.3771; 0.6344 0.1439 0.6264; 0.6153 0.1437 0.8771; 0.5620 0.4085 0.1803; 0.6817 0.4082 0.4286; 0.5664 0.4092 0.6804; 0.6825 0.4093 0.9304; 0.6323 0.6431 0.1252; 0.6155 0.6442 0.3754; 0.6335 0.6432 0.6253; 0.6160 0.6436 0.8752; 0.5652 0.9113 0.1819; 0.6828 0.9098 0.4307; 0.5664 0.9090 0.6802; 0.6833 0.9098 0.9310; 0.8865 0.1078 0.1262; 0.8658 0.1076 0.3758; 0.8842 0.1064 0.6258; 0.8661 0.1055 0.8760; 0.8162 0.3413 0.1798; 0.9324 0.3421 0.4285; 0.8169 0.3408 0.6803; 0.9335 0.3399 0.9298; 0.8829 0.6044 0.1256; 0.8627 0.6074 0.3756; 0.8838 0.6070 0.6257; 0.8659 0.6058 0.8755; 0.8143 0.8403 0.1786; 0.9306 0.8435 0.4302; 0.8159 0.8401 0.6820; 0.9339 0.8396 0.9314", "N": "0.1169 0.6465 0.3760", "F": "0.3147 0.3410 0.1831"}}, "run_times": ["one phase's search with PET-MAD, and its r²SCAN+rVV10 relaxations in our DFT code, 10 runs (96 atoms): 737 to 3,329 s each on 8 vCPUs (AMD EPYC 9755, Intel Xeon).", "tighter r²SCAN+rVV10 relaxations of the phases in our DFT code, 4 runs (96 atoms): 53 to 86 s each on 8 vCPUs (AMD EPYC 9755).", "r²SCAN+rVV10 single points in our DFT code, with a search for lower electronic states and Bader charges (96 atoms): 1,945 s on 8 vCPUs (AMD EPYC 9755).", "the phases, bands and saddle relaxed again in r²SCAN, in our DFT code, with steps from PET-MAD (96 atoms): 2,406 s on 8 vCPUs (AMD EPYC 9755).", "tighter r²SCAN relaxations of the phases in our DFT code (96 atoms): 299 s on 8 vCPUs (AMD EPYC 9755).", "r²SCAN single points in our DFT code, with a search for lower electronic states (96 atoms): 907 s on 8 vCPUs (AMD EPYC 9755).", "the phases, bands and saddle relaxed again in PBEsol, in our DFT code, with steps from PET-MAD (96 atoms): 2,039 s on 8 vCPUs (AMD EPYC 9755).", "tighter PBEsol relaxations of the phases in our DFT code (96 atoms): 138 s on 8 vCPUs (AMD EPYC 9755).", "PBEsol single points in our DFT code, with a search for lower electronic states (96 atoms): 164 s on 8 vCPUs (AMD EPYC 9755).", "the phases, bands and saddle relaxed again in LDA, in our DFT code, with steps from PET-MAD (96 atoms): 2,099 s on 8 vCPUs (AMD EPYC 9755).", "tighter LDA relaxations of the phases in our DFT code (96 atoms): 168 s on 8 vCPUs (AMD EPYC 9755).", "LDA single points in our DFT code, with a search for lower electronic states (96 atoms): 135 s on 8 vCPUs (AMD EPYC 9755).", "HSE06 single points in our DFT code, with a search for lower electronic states (96 atoms): 71 s on one H100."]}